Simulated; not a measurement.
{"formula": "Ga2GeS", "space_group": "I-42d", "property": "Pockels effect", "method": {"name": "r²SCAN perturbation theory for χ⁽²⁾, the Raman tensors, the Born charges and the vibrations at Γ, in a clamped cell at 0 K and at low optical frequency", "program": "The DFT code, with our own scripts for combining those by Veithen, Gonze and Ghosez's formula", "known_error": "In our tests on three crystals whose gaps in r²SCAN are under 1.5 eV, CdSe's r was 0.9 times the measured one, GaAs's 1.4 times, and CuCl's had the wrong sign."}, "notes": ["r is in Voigt's notation, with x, y and z along a, b and c. Symmetry gives the entries that aren't listed, and all change sign in the inverted crystal.", "Each largest value is over all polarisations of the light and directions of the field. The field's sense, which isn't given, is the one that makes r positive, and its parts' signs follow that.", "A field E changes the refractive index n by −n³rE/2.", "The remaining notes are on the crystal's structure and ground state.", "The gap in r²SCAN is typically 20 to 30% too narrow, by our tests."], "structure": {"cell": {"a": 5.582, "c": 11.331}, "sites": [["Ga", "8d", 0.2438, 0.25, 0.125], ["Ge", "4a", 0, 0, 0], ["S", "4b", 0, 0, 0.5]], "relaxed_in": "r²SCAN", "starting_structure": "a calculated one from the Alexandria database"}, "values": {"largest_r_pm_per_V": 4.1, "largest_n3r_pm_per_V": 150, "largest_n3r_over_the_permittivity_along_the_field_pm_per_V": 9.75, "of_the_largest_r": {"light_polarised": "at θ = 62° from z and φ = 45° from x", "field": "at θ = 41° from z and φ = 45° from x", "electrons_part_pm_per_V": 3.93, "ions_part_pm_per_V": 0.17, "clamped_permittivity_along_the_field": 15.7, "vibrations_that_give_most": [{"frequency_cm-1": 230, "part_pm_per_V": 0.41, "kinetic_energy": "81% on S and 16% on Ga"}, {"frequency_cm-1": 299, "part_pm_per_V": -0.23, "kinetic_energy": "52% on Ga and 47% on Ge"}, {"frequency_cm-1": 270, "part_pm_per_V": 0.14, "kinetic_energy": "60% on S, 28% on Ga and 12% on Ge"}]}, "of_the_largest_n3r_over_the_permittivity": {"light_polarised": "at θ = 53° from z and φ = 45° from x", "field": "at θ = 58° from z and φ = 45° from x", "refractive_index": 3.333, "r_pm_per_V": 4.01, "electrons_part_pm_per_V": 3.92, "ions_part_pm_per_V": 0.09, "clamped_permittivity_along_the_field": 15.2, "vibrations_that_give_most": [{"frequency_cm-1": 230, "part_pm_per_V": 0.24, "kinetic_energy": "81% on S and 16% on Ga"}, {"frequency_cm-1": 270, "part_pm_per_V": 0.2, "kinetic_energy": "60% on S, 28% on Ga and 12% on Ge"}]}, "r_pm_per_V": {"r63": 3.93, "r41": 3.28}, "electrons_parts_pm_per_V": {"r63": 3.62, "r41": 3.3}, "ions_parts_pm_per_V": {"r63": 0.31, "r41": -0.02}, "refractive_indices_for_light_polarised": {"across c": 3.278, "along c": 3.436}}, "ground_state": {"method": "r²SCAN", "program": "dft", "energy_above_hull_meV_per_atom": 11, "magnetic_order": "none"}, "notes_on_the_results": {"notes": ["The electrons' response keeps r²SCAN's own gap, which is about 1.2 eV on its k-mesh, though a mesh can miss the band edges. The cell is clamped, as above its acoustic resonances, so the part that a piezoelectric strain adds is left out.", "The product n³r is largest for about the same light and field as r."]}, "run_times": {"this_property": ["r²SCAN DFPT Raman tensors and χ⁽²⁾ with their ground state (8 atoms, 4×4×4 k-mesh, 10×10×10 k-mesh for the density and further k-points of its own for the field's response): 3.9 min on 16 vCPUs (AMD EPYC).", "r²SCAN DFPT Γ-point phonons, permittivity and Born charges with their ground state (8 atoms, 147 k-points, 980-point k-mesh for the density and further k-points of its own for the field's response): 72 s on 16 vCPUs (AMD EPYC).", "Together these used 82 vCPU-minutes."]}}